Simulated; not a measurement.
{"formula": "LaCuAgZn3", "space_group": "P-6m2", "property": "electric field gradients and quadrupole couplings", "method": {"name": "r²SCAN", "program": "dft", "known_error": "In our tests on 74 crystals, 83 quadrupole couplings of various elements lay typically 10% from the measured ones, and within 25% four times in five, though small ones can be far off."}, "notes": ["The gradients are for atoms at rest. Vzz is the tensor's principal value of largest size. A coupling is the size of eQVzz/h, for the isotope's tabulated quadrupole moment Q (Stone, IAEA, INDC(NDS)-0833, 2021)."], "caution": "Some of these results are doubtful; see the notes after them.", "values": {"sites": {"La": {"Vzz_1e21_V_per_m2": 3.93, "asymmetry": 0.0, "isotope": "139La", "quadrupole_coupling_size_MHz": 19.6, "highest_NQR_line_MHz": 4.2}, "Cu": {"Vzz_1e21_V_per_m2": -3.28, "asymmetry": 0.0, "Vzz_axis": "along c", "isotope": "63Cu", "quadrupole_coupling_size_MHz": 17.5, "highest_NQR_line_MHz": 8.73}, "Ag": {"Vzz_1e21_V_per_m2": -6.89, "asymmetry": 0.0}, "Zn": {"Vzz_1e21_V_per_m2": -3.11, "asymmetry": 0.27, "isotope": "67Zn", "quadrupole_coupling_size_MHz": 9.18, "highest_NQR_line_MHz": 2.71}}}, "structure": {"cell": {"a": 5.376, "c": 4.329}, "sites": [["La", "1a", 0, 0, 0], ["Cu", "1c", "1/3", "2/3", 0], ["Ag", "1e", "2/3", "1/3", 0], ["Zn", "3k", 0.4945, 0.5055, 0.5]], "relaxed_in": "r²SCAN", "starting_structure": "a calculated one from the Open Quantum Materials Database"}, "ground_state": {"method": "r²SCAN", "program": "dft", "energy_above_hull_meV_per_atom": 16, "magnetic_order": "none"}, "notes_on_the_results": {"notes": ["By Löwdin's projections, Cu's d orbitals hold 9.78 electrons, and dxy + dx²−y² − (dxz + dyz)/2 − dz² is 0.00, with z along the axis of Vzz. These counts move charge from anions to cations, so they compare only between sites with like neighbours, and to about 0.03 electron. A positive imbalance makes Vzz more positive, but uneven p orbitals, which aren't counted, often outweigh it.", "At La, Ag and Zn, a coarser mesh of k-points may change the gradient by up to a quarter, or by 0.04 × 10²¹ V/m² where it is small."]}, "run_times": {"this_property": ["r²SCAN single point with electric field gradients, 2 runs (6 atoms): 44 s (2,160 k-points) and 73 s (4,275 k-points) on 4 vCPUs (AMD EPYC).", "r²SCAN single point (6 atoms, 972 k-points): 24 s on 4 vCPUs (AMD EPYC).", "Together these used 9.4 vCPU-minutes."]}}